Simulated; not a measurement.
{"formula": "AuZn2", "space_group": "Pnma", "property": "plasma frequency and Fermi velocity", "method": {"name": "r²SCAN", "program": "The DFT code and BoltzTraP2 26.3.1", "known_error": "In our tests on 28 metals, its plasma frequencies missed the measured ones by 13% in the median and were mostly too high, most of all in the magnets Fe and FeSn, at 1.7 and 2.6 times the measured."}, "notes": ["BoltzTraP2 interpolated the bands from 9108 irreducible k-points. The sums over the Fermi surface are at 300 K, without spin–orbit coupling. The plasma frequency is Drude's, unscreened. All electrons are taken to have one mean free path λ, which isn't calculated. Correlations that make electrons heavier are left out."], "values": {"plasma_frequency_eV": 7.69, "rms_fermi_velocity_1e5_m_per_s": 11.6, "resistivity_times_mean_free_path_1e-16_ohm_m2": 10.1, "lowest_plasma_frequency_eV": 6.71, "highest_plasma_frequency_eV": 8.59, "resistivity_times_mean_free_path_along_best_axis_1e-16_ohm_m2": 8.69, "resistivity_times_mean_free_path_along_worst_axis_1e-16_ohm_m2": 12.6}, "structure": {"cell": {"a": 5.23, "b": 4.254, "c": 8.344}, "sites": [["Au", "4c", 0.2169, 0.25, 0.1537], ["Zn", "4c", 0.1085, 0.25, 0.8273], ["Zn", "4c", 0.1779, 0.25, 0.4771]], "relaxed_in": "r²SCAN", "starting_structure": "a calculated one from the Alexandria database"}, "ground_state": {"method": "r²SCAN", "program": "dft", "energy_above_hull_meV_per_atom": 0, "magnetic_order": "none"}, "notes_on_the_results": {"notes": ["The plasma frequency is 8.59 eV along b, 7.67 along c and 6.71 along a, with a root mean square of 7.69. On their own k-mesh, these sums have 0.26 states per eV and atom at the Fermi level.", "The resistivity times λ is 8.69 × 10⁻¹⁶ Ω m² along b, 9.88 along c and 12.6 along a, with a harmonic mean of 10.1."]}, "run_times": {"this_property": ["r²SCAN single point with band energies, 23 runs (12 atoms, 252 k-points): from 16 s (bands at 832 k-points) to 70 s (bands at 1,012 k-points) on 16 vCPUs, summing to 15 min.", "BoltzTraP2, band interpolation and Boltzmann transport, 4 runs (12 atoms, 6 bands): from 13 s (504 irreducible k-points) to 19 s (1,254 irreducible k-points) on 4 vCPUs (Intel Xeon), summing to 62 s.", "BoltzTraP2, band interpolation and Boltzmann transport, 2 runs (12 atoms, 6 bands): 1.7 min (3,328 irreducible k-points) and 5.8 min (9,108 irreducible k-points) on 32 vCPUs (AMD EPYC).", "Together these used 8.0 vCPU-hours."]}}